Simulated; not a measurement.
{"formula": "MgHg2S3", "space_group": "Cmc2_1", "property": "band gap", "method": {"name": "HSE06, without phonons or spin–orbit coupling, but for the values that name the coupling", "program": "dft", "known_error": "In our tests on 150 semiconductors to which it gave 1 to 4 eV, HSE06 missed the measured gap by 0.3 eV on average, and was up to about 1 eV too narrow in ionic ones."}, "notes": ["The change that spin–orbit coupling makes to the gap is from HSE06 made self-consistent with it."], "structure": {"cell": {"a": 12.297, "b": 7.113, "c": 6.719}, "sites": [["Mg", "4a", 0, 0.1656, 0], ["Hg", "8b", 0.1652, 0.3282, 0.4989], ["S", "4a", 0, 0.1514, 0.3625], ["S", "8b", 0.1608, 0.3306, 0.8799]], "relaxed_in": "r²SCAN+rVV10", "starting_structure": "a calculated one from the Alexandria database"}, "values": {"band_gap_eV": 1.75, "gap_type": "direct", "valence_top_at": "Γ", "conduction_bottom_at": "Γ", "least_direct_gap_eV": 1.75, "band_gap_with_spin_orbit_eV": 1.74, "least_direct_gap_with_spin_orbit_eV": 1.74}, "ground_state": {"method": "r²SCAN+rVV10", "program": "dft", "energy_above_hull_meV_per_atom": 53, "band_gap_eV": 1.13, "band_gap_with_spin_orbit_eV": 1.1, "magnetic_order": "none"}, "run_times": {"this_property": ["HSE06 single point, 2 runs (12 atoms): 15 s (3×3×3 k-mesh) and 25 s (64 k-points) on 16 vCPUs (AMD EPYC).", "HSE06+SOC single point (12 atoms, 3×3×3 k-mesh): 4.2 min on 16 vCPUs (Intel Xeon).", "Together these used 78 vCPU-minutes."]}}